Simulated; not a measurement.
{"formula": "La3ReO6Cl3", "space_group": "P6_3/m", "property": "orbital make-up of the electronic states", "method": {"name": "r²SCAN, with Löwdin's projections of the states", "program": "our DFT code", "known_error": "In our tests on 61 crystals, our DFT code and VASP agreed within 0.05 eV on a centre and 1 point on a share nine times in ten, but another choice of orbitals often changes a share by 10 to 60% of itself, and typically moves a centre by 0.1 eV, or by 0.3 for an early metal's d and 0.7 for a metal's p."}, "notes": ["Our DFT code projects the states on free atoms' orbitals, made orthogonal by Löwdin's method, and our own script averages over energy, so counts and shares are approximate.", "A shell's centre is the mean energy of the middle 80% of its filled states, over all its element's atoms, and its marks are the means around their 10% and 90% points. Its count includes its share of the bonds, so a formally empty shell has one too.", "What a shell has below the lowest energy that is counted, as in the 2s bands of N, O and F, is left out, so its count can be short.", "Energies are from the valence-band top, and states are counted down to −12 eV. A shell may have gaps between its marks, so its centre is a mean and needn't be a level. Weight in a distant band can pull a mark far out, and the centre too.", "The shares of the highest filled and the lowest empty state are means over any states that are degenerate with them. Those within 0.3 eV can differ, since a flatter band nearby can outweigh that state.", "The rest of the states lies in shells that aren't named, such as most elements' outer s, or in no orbital, as between the atoms. Most metals' empty p shells aren't projected on, so their neighbours' counts and shares take in part of that weight.", "The d shell of La is wide enough to take in part of the neighbours' states, so its weight in the filled states can be too high.", "The f shell of La is empty in the free atom, so its count is mixed in from other states, and its weight in the filled states depends much on the projection.", "r²SCAN puts the empty f levels of La too low, so their share of the lowest empty states can be too high.", "These states are calculated without spin–orbit coupling, which would split Re 5d.", "The remaining notes are on the crystal's structure and ground state.", "With spin–orbit coupling a gap in r²SCAN is usually too narrow, so it needn't be nearer the real one than the gap without.", "The magnetic orders were compared without spin–orbit coupling, which is strong on Re, and can change which is lowest.", "r²SCAN can choose the wrong magnetic order, or give one to a crystal that really has none."], "caution": "The crystal's structure or ground state is in some doubt; see the notes after the results.", "structure": {"cell": {"a": 9.449, "c": 5.44}, "sites": [["La", "6h", 0.4059, 0.0917, 0.25], ["Re", "2c", "1/3", "2/3", 0.25], ["O", "12i", 0.164, 0.5273, 0.0239], ["Cl", "6h", 0.047, 0.8055, 0.25]], "relaxed_in": "r²SCAN", "starting_structure": "a calculated one from the Materials Project"}, "values": {"filled_shells": {"La 5d": {"electrons_per_atom": 1.1, "centre_eV": -4.58, "lower_mark_eV": -6.7, "upper_mark_eV": -2.9}, "La 4f": {"electrons_per_atom": 0.2, "centre_eV": -3.57, "lower_mark_eV": -5.8, "upper_mark_eV": -2.5}, "Re 5d": {"electrons_per_atom": 4.0, "centre_eV": -5.95, "lower_mark_eV": -7.0, "upper_mark_eV": -0.7}, "O 2p": {"electrons_per_atom": 4.8, "centre_eV": -4.24, "lower_mark_eV": -6.7, "upper_mark_eV": -2.6}, "Cl 3p": {"electrons_per_atom": 5.4, "centre_eV": -3.7, "lower_mark_eV": -5.1, "upper_mark_eV": -2.7}}, "shares_within_0.3_eV_of_the_valence_band_top_percent": {"Re 5d": 57, "O 2p": 30, "La 5d": 7, "La 4f": 1, "Cl 3p": 1, "the rest": 5}, "shares_within_0.3_eV_of_the_conduction_band_bottom_percent": {"Re 5d": 55, "O 2p": 29, "La 5d": 6, "La 4f": 4, "Cl 3p": 1, "the rest": 5}, "shares_of_the_highest_filled_state_percent": {"Re 5d": 57, "O 2p": 31, "La 5d": 7, "Cl 3p": 1, "La 4f": 1, "the rest": 4}, "shares_of_the_lowest_empty_state_percent": {"Re 5d": 50, "O 2p": 31, "La 5d": 6, "La 4f": 6, "Cl 3p": 1, "the rest": 6}}, "ground_state": {"method": "r²SCAN", "program": "our DFT code", "energy_above_hull_meV_per_atom": 0, "magnetic_order": "antiferromagnetic"}, "notes_on_the_results": {"notes": ["The remaining notes are on the crystal's structure and ground state.", "The ground state's band edges weren't searched for again with spin–orbit coupling, so its gap with that may be too wide.", "Without a U, the gap in r²SCAN of a compound with moments on an open d shell can be several times too narrow."]}, "run_times": {"this_property": ["Our DFT code, r²SCAN single point with density of states (52 atoms, 3×3×3 k-mesh, 245-point k-mesh for the density of states, spin-polarised): 5.0 min on 16 vCPUs (Intel Xeon)."]}}